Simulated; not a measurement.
{"formula": "La2Ag12Al5", "space_group": "R-3m", "property": "Bader charges", "method": {"name": "r²SCAN, with Bader's analysis of the density", "program": "our DFT code", "known_error": "In our tests on over 100 crystals, our DFT code's and VASP's mean charges of an element differed by 0.01 e in the median, and by about 0.3 e at most, in perchlorates, where our DFT code's match a calculation with all the electrons."}, "notes": ["Sites are numbered by element in the order of the structure's list, and are given only where an element's atoms differ by 0.05 e or more.", "A Bader charge is not an oxidation state: in a salt it's usually smaller, and in an alloy it also counts how the atoms share the space.", "Our own script averages the atoms' charges, and gives any maximum of the density on a bond between two like atoms of a non-metal or metalloid to those atoms.", "Electrons between the atoms, as in an electride, count as an atom's unless the density has a maximum there."], "values": {"mean_charges_e": {"La": 1.58, "Ag": -0.58, "Al": 0.75}, "charges_of_unlike_sites_e": {"Ag1": -0.52, "Ag2": -0.63, "Al1": 0.34, "Al2": 1.03}, "mean_basin_volumes_Å3": {"La": 23.4, "Ag": 20.7, "Al": 13.3}}, "structure": {"cell": {"a": 9.484, "c": 13.921}, "sites": [["La", "6c", 0, 0, 0.3404], ["Ag", "18f", 0.2961, 0, 0], ["Ag", "18h", 0.1612, 0.8388, 0.1822], ["Al", "6c", 0, 0, 0.0963], ["Al", "9d", 0.5, 0, 0.5]], "relaxed_in": "r²SCAN", "starting_structure": "a calculated one from the Alexandria database"}, "ground_state": {"method": "r²SCAN", "program": "our DFT code", "energy_above_hull_meV_per_atom": 40, "magnetic_order": "none"}, "run_times": {"this_property": ["Our DFT code, r²SCAN single point with Bader charges (19 atoms, 7×7×7 k-mesh): 22 s on 16 vCPUs (AMD EPYC)."]}}